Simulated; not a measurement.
{"material": "amorphous Ta₄₄Si₃₇Hf₁₉ oxide", "nominal_atomic_percent": {"Hf": 5.9, "O": 68.94, "Si": 11.49, "Ta": 13.66}, "how_its_cells_were_made": "The learned potential PET-MAD-S 1.6 cooled 6 melts of about 102 atoms (starting temperature 4400 to 4500 K) at 97 to 99 K/ps, with its pressure corrected to DFT's, to 45% of their starting temperature, and then to 300 K in a few ps. VASP, in r²SCAN+rVV10 without spin, then relaxed each glass's atoms and volume at 0 K. Springs kept the hot anions from pairing. So fast a quench leaves more disorder than a real glass has, and the composition may really crystallise or unmix.", "cell": "Number 1 of 6. One cell's values scatter about the glass's.", "atoms_in_the_cell": {"Hf": 6, "O": 71, "Si": 12, "Ta": 14}, "structure": {"method": "A learned potential's quench, last relaxed in r²SCAN+rVV10 by our DFT code.", "cubic_cell_side_angstrom": 11.447, "positions_angstrom": {"Hf": [[6.19, 5.15, 2.9], [8.82, 8.84, 5.65], [1.58, 3.53, 10.89], [7.28, 4.28, 10.57], [2.91, 1.81, 8.3], [5.89, 8.93, 1.5]], "O": [[9.25, 2.14, 5.43], [7.36, 5.54, 7.0], [1.37, 1.86, 9.7], [3.21, 6.37, 9.94], [9.67, 9.09, 3.72], [7.76, 9.04, 7.33], [0.87, 5.27, 10.44], [3.35, 3.61, 9.94], [0.4, 10.52, 10.35], [9.31, 11.15, 2.14], [2.13, 3.3, 1.3], [5.49, 10.41, 2.94], [7.89, 8.96, 1.69], [5.05, 4.3, 7.23], [10.37, 4.16, 4.06], [6.86, 3.28, 5.71], [9.24, 6.94, 5.75], [5.5, 7.69, 11.36], [3.23, 7.33, 4.61], [0.27, 2.83, 5.87], [8.18, 8.21, 9.84], [2.46, 0.04, 7.6], [11.17, 0.6, 8.23], [3.11, 2.22, 6.31], [0.61, 8.02, 5.0], [7.22, 10.69, 9.37], [6.03, 4.97, 0.72], [10.07, 10.34, 6.18], [0.05, 0.63, 3.5], [5.48, 5.18, 9.7], [1.35, 10.05, 2.62], [10.39, 6.58, 3.11], [3.75, 8.82, 1.94], [8.51, 5.76, 10.59], [10.69, 7.39, 10.3], [3.53, 6.46, 7.28], [8.73, 0.71, 7.56], [2.83, 11.01, 0.22], [1.69, 8.37, 11.22], [5.77, 5.43, 4.84], [3.52, 5.85, 1.33], [6.4, 1.38, 7.7], [5.49, 7.04, 2.64], [9.29, 0.91, 10.22], [2.36, 3.99, 7.78], [1.13, 7.21, 8.11], [2.51, 3.66, 4.0], [9.74, 4.45, 6.6], [9.47, 6.44, 8.28], [1.75, 10.89, 5.11], [4.14, 0.85, 9.49], [2.54, 9.03, 6.76], [0.09, 0.38, 0.86], [8.37, 3.23, 0.36], [1.51, 7.25, 2.44], [4.31, 1.66, 1.16], [4.97, 3.55, 2.9], [8.15, 5.1, 2.96], [6.33, 1.49, 10.77], [11.01, 2.76, 11.12], [6.96, 0.42, 4.94], [2.68, 0.95, 3.18], [1.46, 5.48, 5.82], [10.73, 9.0, 1.5], [6.97, 8.97, 4.81], [7.82, 3.08, 9.09], [9.68, 10.01, 8.74], [10.33, 4.63, 1.45], [4.29, 10.61, 5.76], [5.58, 10.38, 0.2], [10.0, 2.17, 2.05]], "Si": [[8.95, 5.83, 6.89], [8.13, 9.47, 8.84], [1.51, 11.36, 3.61], [2.74, 10.56, 6.34], [10.02, 11.11, 7.58], [9.31, 9.53, 2.16], [9.76, 5.1, 2.9], [10.58, 0.71, 2.17], [9.21, 6.95, 9.78], [9.89, 3.21, 0.81], [6.23, 4.71, 6.19], [10.24, 3.41, 5.47]], "Ta": [[3.43, 7.23, 2.73], [1.07, 7.06, 9.94], [11.16, 0.83, 10.15], [3.83, 5.04, 8.49], [0.04, 8.06, 3.24], [7.51, 1.18, 9.35], [1.95, 3.62, 5.78], [7.57, 1.64, 6.22], [2.09, 7.25, 6.25], [4.68, 6.09, 11.28], [1.31, 10.07, 0.54], [3.35, 2.65, 2.55], [4.67, 0.48, 11.24], [5.83, 10.4, 4.7]]}}, "density": {"method": "The volume that VASP's r²SCAN+rVV10 gave after the learned potential's quench.", "known_error": "It was 4% from the measured density (root mean square) in 45 oxide glasses and dense films.", "g_per_cm3": 5.62}, "thermal_conductivity": {"method": "Calculated by the harmonic theory of Allen and Feldman, in r²SCAN+rVV10 without spin, by our plane-wave PAW DFT code. That relaxed the cell's atoms again at its volume, to 0.003 eV/Å, and found its force constants by perturbation theory, at 500 eV and Γ. They were interpolated to 4×4×4 wavevectors, with the long-ranged forces of the Born charges. A mode's diffusivity sums its couplings to the others by the heat flux, and we gave that sum's delta function a Gaussian's standard deviation of 1.2 meV, which is four spacings of the lower half of the modes. The modes have Bose–Einstein statistics, and the structure is frozen at every temperature. Anharmonicity, the long free paths of sound waves, any electrons' heat and a film's interfaces are left out.", "known_error": "It usually reads low, and it failed its check on films. For about 55 bulk oxide glasses at room temperature, it gave a median 0.8 of the measured value, and 0.65 to 1.1 for eight in ten. About a quarter of those were measured as diffusivities, which we multiplied by our own heat capacities. For 19 oxide and nitride films the median was 0.8 too, but that range was 0.5 to 1.6, and it predicted the changes between one laboratory's films no better than assuming none. In–Zn and In–Ga–Zn oxides read 0.45 to 0.75, and no oxide of Hf or Zr could be checked. Other temperatures are nearly unchecked, and the cold values can be much lower still, as Si₃N₄'s was at 100 K.", "at_300_k_w_per_m_k": 0.591, "along_x_y_and_z_at_300_k_w_per_m_k": [0.574, 0.614, 0.583], "by_temperature_w_per_m_k": {"100 K": 0.331, "150 K": 0.43, "200 K": 0.499, "250 K": 0.551, "300 K": 0.591, "400 K": 0.646, "500 K": 0.681, "600 K": 0.704}}, "dielectric_response": {"method": "Perturbation theory in r²SCAN+rVV10 by our DFT code, on a shifted 2×2×2 mesh, with the ions' part from the harmonic modes at Γ. One soft mode can dominate that part in a cell.", "known_error": "These weren't themselves checked against measurements. In 356 oxide cells both constants were a median 2% above those of a method in VASP, whose static constant erred by about 25% against measured oxides. That one was 1.6 to 1.8 times too high for five of nine films with much La or Zr, and only 0.4 to 0.6 of the four highest measured constants, those of Nb₂O₅, SrTa₂O₆, LaLuO₃ and a bismuth borate.", "electronic_dielectric_constant": 3.31, "static_dielectric_constant": 11.0, "mean_born_charges_e": {"Hf": 4.89, "O": -2.14, "Si": 3.65, "Ta": 5.62}}, "run_times": ["r²SCAN+rVV10 relaxation, perturbation theory with a field and Allen–Feldman sums in our DFT code (103 atoms): 672 s on 16 vCPUs (AMD EPYC)."]}